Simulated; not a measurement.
{"formula": "LiTlHPO3", "space_group": "C2", "property": "point defect", "of": {"defect": "Tl vacancy"}, "method": {"name": "HSE06 supercell at one k-point, with the atoms held where r²SCAN+rVV10 left them after a search in PBEsol, and corrected for its size", "program": "VASP 6.6.1, with our DFT code for the band gap and the permittivities, and pydefect 0.10.1 for the correction"}, "notes": ["Charges from +1 to −3 were calculated, in a supercell of 84 atoms whose images lie 10.6 Å apart. There, at one mean-value k-point, away from Γ, VASP relaxed 13 defect structures with PBEsol, and then, with r²SCAN+rVV10, the best at each charge that the defect held. A relaxation stops, often at its first step in the second functional, once it is predicted to gain under 4 meV more in the first or 8 meV in the second, and that gain is counted. One that runs out of steps may have up to 50 meV left. The size correction (after Kumagai and Oba) uses a static permittivity of 9.6 to 13.7 by axis.", "The remaining notes are on the crystal's structure and ground state.", "The gap in r²SCAN+rVV10 is typically 20 to 30% too narrow, by our tests.", "With spin–orbit coupling a gap in r²SCAN+rVV10 is usually too narrow, so it needn't be nearer the real one than the gap without."], "caution": "Some of these results are doubtful; see the notes after them.", "values": {"host_band_gap_eV": 5.14, "stable_charges": null, "transition_levels": [{"charges": "+1/-1", "above_valence_band_eV": null, "below_conduction_band_eV": null}, {"charges": "-1/-2", "above_valence_band_eV": 5.05, "below_conduction_band_eV": 0.09}]}, "structure": {"cell": {"a": 14.194, "b": 5.006, "c": 5.317, "beta": 90.73}, "sites": [["Li", "4c", 0.2483, 0, 0.1843], ["Tl", "4c", 0.0891, 0.0319, 0.7497], ["H", "4c", 0.0568, 0.6013, 0.2177], ["P", "4c", 0.1429, 0.4919, 0.3083], ["O", "4c", 0.1362, 0.1904, 0.268], ["O", "4c", 0.1494, 0.5633, 0.5871], ["O", "4c", 0.2202, 0.6218, 0.1512]], "relaxed_in": "r²SCAN+rVV10", "starting_structure": "a measured one from the Crystallography Open Database"}, "ground_state": {"method": "r²SCAN+rVV10", "program": "our DFT code", "energy_above_hull_meV_per_atom": 1, "magnetic_order": "none"}, "notes_on_the_results": {"notes": ["VASP then ran HSE06 on four of the defect's structures and on the perfect cell, with the atoms held. Those are the states that were stable in r²SCAN or might become so, and the hybrid hasn't tested any other charge. The valence-band top is the perfect cell's highest level, moved by r²SCAN's step from its k-point to the true top, and the gap of 5.1 eV is HSE06's by our DFT code. These values leave out spin–orbit coupling, which narrows the ground state's gap by 0.39 eV.", "The study in r²SCAN has these doubts. At a charge of +1, but for the move of the valence-band top to HSE06's, holes are bound hardly more deeply than in the perfect crystal, if at all, and may lie on the host. So that charge isn't counted. Whether a charge more positive than −1 is stable isn't known, since that turns on an energy that this method can't give. The hybrid ran only on its structures, so a level beside a charge of +1 isn't settled here either.", "As the Fermi level rises through the gap, the defect's charge seems to go from +1 to −1, then −2. (+1/−1) isn't settled: at a charge of 0, its hole might trap itself in so polar a crystal, and no distortion that would trap it was calculated. Whatever that state's energy, the charges +1 and −1 cross 0.77 eV above the valence-band top and 4.37 eV below the conduction-band bottom, so the acceptor level is at least that deep. The charge of +1 may not be stable at all, since the state at a charge of 0 may lie lower. (−1/−2) lies 5.05 eV above the valence-band top and 0.09 eV below the conduction-band bottom.", "Counting from the valence-band top, the study from r²SCAN+rVV10's energies, in the same gap, has (+1/−1) unsettled at 0.68 eV; (−1/−2) at 4.94 eV. Not all of that study's levels are settled.", "At a charge of −1, its 5 nearest O (at first 2.65 to 2.94 Å away) move by up to 0.3 Å outwards, its nearest H (at first 3.00 Å away) moves by under 0.05 Å on average, and its nearest Li (at first 3.22 Å away) moves about 0.1 Å inwards. At a charge of −2, with one unpaired electron and 70% of the atoms' spin on two Tl, its 5 nearest O (at first 2.65 to 2.94 Å away) move by 0.1 to 0.3 Å outwards, its nearest H (at first 3.00 Å away) moves about 0.05 Å inwards, and its nearest Li (at first 3.22 Å away) moves about 0.05 Å inwards. At a charge of +1, its 5 nearest O (at first 2.65 to 2.94 Å away) move by up to 0.7 Å outwards and 0.3 Å inwards, its nearest H (at first 3.00 Å away) moves about 0.15 Å inwards, and its nearest Li (at first 3.22 Å away) moves about 0.05 Å inwards.", "That near the conduction-band bottom, and at so high a charge, (−1/−2) may not lie in the gap at all, given the error of the correction for the cell's size. Not every starting structure settled in the search for a distortion that traps a hole at a charge of −3, so a lower state at a charge of −2 may have been missed.", "In the study in r²SCAN, the last electron at a charge of −2 is bound hardly more deeply, if at all, than one that traps itself in the perfect crystal, which gains 0.86 eV with its self-interaction avoided. So it may belong or pass to the host, and that charge may not be stable. In such a compound of Tl, HSE06's gap may be too wide as well as too narrow, and the levels' depths err with it."], "on_the_method": {"known_error": "This sort of defect wasn't checked systematically, but donors' levels deeper than 0.1 eV were 0.3 eV from measured ones on average, and anion vacancies' 0.5 eV."}}, "run_times": {"this_property": ["Our DFT code, r²SCAN single point, 2 runs (14 atoms): 11 s (60 k-points) and 19 s (192 k-points) on 4 vCPUs (AMD EPYC).", "Our DFT code, r²SCAN single point with band energies, 2 runs (14 atoms, 60 k-points): 8 s (bands at 68 k-points) and 11 s (bands at 110 k-points) on 16 vCPUs (AMD EPYC).", "Our DFT code, HSE06 single point with band energies (14 atoms, 36 k-points, bands at 7 k-points): 58 s on 16 vCPUs (Intel Xeon).", "Our DFT code, r²SCAN single point with band energies (14 atoms, 100 k-points, bands at 4 k-points): 15 s on 4 vCPUs (Intel Xeon).", "Our DFT code, r²SCAN DFPT Γ-point phonons, permittivity and Born charges with their ground state (14 atoms, 60 k-points, further k-points of its own for the field's response): 39 s on 16 vCPUs (Intel Xeon).", "pydefect, finite-size charge corrections, 31 runs: 2 to 3 s each on 4 vCPUs, summing to 76 s.", "Its runs, timed or not, include those on the perfect crystal, and the semilocal search for the defect's structures."]}}